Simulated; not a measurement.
{"material": "amorphous SiO₂/largely crystalline HfO₂ with an oxide layer of 75% Ac and 25% Ga", "family": "dipole layers between amorphous silica and largely crystalline hafnia", "design": {"dopant": "Ac", "codopant": "Ga", "share": 25}, "added_cations_1e14_per_cm2": {"Ac": 5.44, "Ga": 1.81}, "method": "Learned potentials made this structure. NEP89 quenched the two films, and PET-MAD relaxed them, and then, with every mass set to 25 u, melted the middle of the stack at 5000 K, held it at 3200 K for 4.5 ps, cooled it to 1400 K in 9 ps and then to 100 K, and relaxed it. r²SCAN at 500 eV (PAW, Γ point, dipole correction) then relaxed it for up to 12 steps, towards 0.12 eV/Å. Atoms tagged 0 stayed where the potentials put them, and those tagged 2 moved as one body. The undoped stacks' and crystalline oxides' values were calculated beforehand in the DFT code, with the same PAW files. A threshold shift is the vacuum step of a blank, which is the same stack with a layer of HfO₂, less this stack's.", "check_against_measurements": "This method missed its check: for six elements, differences between mean shifts were 0.32 V off, where 0.25 was allowed and predicting no change gives 0.44. That supports a large change's direction, and not its size. The other quantities are unchecked. No measured shift was compared for Ac. No measured shift was compared for Ga.", "limits": "There is no silicon channel, gate metal or fixed charge, and the layer was put at the interface by hand. The potentials have no explicit long-range electrostatics. PET-MAD's energies favour large dipoles more than r²SCAN's do, so it probably exaggerates differences between layers. The slab's free faces can set its gap. The melt's height is fixed by an assumed volume for each oxide, which the added thickness mostly repeats.", "note": "This is one small glass. Its step scatters from glass to glass by 0.6 to 1.2 V, depending on the layer, so only the mean of many is a prediction. A state's shares are as the DFT code divides it among the atoms, and another division would give other shares.", "zero_of_the_shifts": "The blank only adds HfO₂ to HfO₂, which should shift nothing, yet its vacuum step lies 0.26 ± 0.05 V from that of the stack with no layer, for an unknown cause. So the zero of these shifts is unsure by about that much, and those from the blank were mostly more negative than the measured ones.", "threshold_shift_of_all_cells_V": {"mean": -0.491, "standard_error": 0.072, "cells": 126, "mean_from_the_stack_with_no_layer": -0.238}, "r2SCAN": {"vacuum_step_hafnia_less_silica_eV": -2.01, "slab_gap_eV": 4.049, "highest_filled_state_shares": {"O": 0.93, "Si": 0.01, "Hf": 0.02, "Ga": 0.0, "Ac": 0.05}, "lowest_empty_state_shares": {"O": 0.4, "Si": 0.0, "Hf": 0.6, "Ga": 0.0, "Ac": 0.0}, "threshold_shift_V": 0.152, "largest_force_left_eV_per_angstrom": 0.043, "dopants": {"Ac": {"effective_coordination_number": 5.81, "oxygen_bond_angstrom": 2.57, "share_of_its_oxygens_on_Si": 0.18, "share_of_its_oxygens_on_Hf": 0.79}, "Ga": {"effective_coordination_number": 4.4, "oxygen_bond_angstrom": 1.872, "share_of_its_oxygens_on_Si": 0.11, "share_of_its_oxygens_on_Hf": 0.89}}, "Si_O_Si_bridges": 45, "oxygens_on_one_Si": 6, "O_O_bonds": 0}, "structure_from_the_learned_potentials": {"cell_angstrom": [10.5, 10.5, 30.0], "elements": "O O Si O Si O O O O O Si Si O O O O O O O Si O O Si O O O O O Si O O O O Si O Si O Si O O Si O O O Si O O O Si O Si Si Si Si Si O O O O O O O O O Si Si Si Si O Si O Si Hf O O O Hf Hf O O O O O O Hf Hf O O O O O O O O O O O O O O O Hf Hf O O Hf Hf O O Hf Hf O O O Hf O O Hf Hf Hf O Hf O O O O O Hf O O Hf Hf O Hf O O O O Hf Hf O O Hf Hf Ga O O O Ac Ga O Ac O O O O O O Ac Ac Ac O O Ac", "tags": "00010011011110000011101100110101000001010110010010111111110011111000000011221221212122212111122122222211211112222122112211212112221121111212111211111111111111111111", "positions_angstrom": [[3.497, 2.172, 6.412], [4.709, 10.22, 8.739], [0.591, 2.062, 8.774], [7.434, 2.555, 9.43], [2.102, 1.363, 6.422], [1.678, 7.81, 5.314], [0.846, 2.155, 10.362], [2.956, 3.519, 11.386], [9.574, 1.588, 8.43], [8.668, 0.526, 10.658], [6.913, 4.0, 9.869], [9.344, 5.306, 11.535], [5.602, 3.861, 10.804], [1.025, 2.388, 5.757], [9.637, 4.157, 6.505], [4.038, 8.484, 5.966], [7.383, 0.137, 8.381], [5.687, 0.768, 6.572], [4.712, 8.283, 10.821], [4.287, 4.495, 11.481], [10.186, 6.108, 10.389], [10.448, 8.305, 9.047], [4.605, 1.015, 9.701], [8.077, 4.628, 10.788], [1.365, 6.654, 7.695], [8.922, 6.267, 8.126], [8.162, 7.776, 10.283], [2.303, 7.784, 9.974], [2.509, 8.99, 6.072], [8.902, 9.131, 12.504], [2.26, 10.498, 5.547], [3.166, 1.071, 10.376], [4.19, 7.248, 8.343], [8.236, 1.189, 9.249], [9.948, 6.637, 5.779], [6.011, 10.142, 7.713], [7.526, 5.428, 6.085], [3.837, 7.266, 9.928], [5.747, 3.474, 6.487], [4.937, 9.973, 12.923], [4.978, 2.168, 7.026], [8.743, 6.504, 12.502], [10.339, 4.421, 12.374], [4.911, 2.234, 8.67], [9.001, 5.64, 6.634], [6.571, 7.946, 12.519], [5.216, 6.1, 6.447], [1.629, 1.094, 7.971], [0.757, 1.282, 13.721], [0.963, 3.523, 8.134], [5.01, 8.385, 12.415], [9.395, 7.128, 9.403], [5.736, 0.851, 12.532], [2.228, 2.079, 11.199], [8.059, 7.842, 11.921], [3.893, 5.815, 10.629], [4.523, 4.768, 13.043], [1.076, 10.493, 14.645], [6.573, 4.87, 8.54], [2.074, 9.091, 7.625], [7.148, 6.464, 18.023], [5.675, 0.986, 10.915], [9.831, 1.04, 13.001], [5.089, 2.008, 13.412], [8.687, 0.239, 12.235], [6.244, 4.941, 6.933], [4.938, 7.596, 6.975], [1.471, 7.997, 8.62], [6.199, 8.6, 7.247], [1.042, 6.544, 6.096], [1.518, 5.007, 5.812], [0.704, 3.779, 6.532], [6.487, 8.365, 17.687], [1.343, 2.725, 20.137], [6.367, 6.534, 22.871], [9.867, 4.011, 22.681], [6.286, 10.029, 20.385], [8.116, 5.418, 23.163], [8.112, 9.297, 24.617], [8.265, 2.924, 20.228], [6.367, 4.009, 22.679], [7.932, 8.628, 19.606], [2.866, 6.533, 22.872], [4.317, 2.785, 20.355], [4.616, 5.419, 23.163], [1.115, 0.171, 23.149], [8.12, 6.858, 24.683], [10.485, 7.888, 20.133], [9.866, 1.29, 22.863], [4.452, 0.07, 21.112], [9.926, 0.356, 18.896], [8.094, 0.183, 21.09], [7.99, 5.48, 20.891], [4.614, 9.298, 24.62], [4.616, 6.858, 24.686], [1.139, 5.165, 21.049], [6.363, 9.262, 22.667], [4.614, 4.044, 24.632], [9.866, 6.536, 22.861], [4.614, 1.603, 24.677], [9.866, 9.264, 22.665], [6.367, 8.008, 24.253], [2.868, 1.524, 20.757], [5.296, 8.632, 19.358], [2.866, 9.259, 22.666], [9.768, 9.701, 20.494], [10.123, 3.791, 20.524], [9.693, 7.102, 17.568], [7.78, 9.575, 16.817], [1.115, 5.419, 23.162], [9.866, 8.006, 24.248], [1.117, 4.045, 24.634], [1.116, 1.602, 24.679], [0.138, 2.095, 17.067], [2.866, 8.008, 24.254], [2.865, 1.285, 22.861], [6.117, 3.751, 18.594], [1.257, 0.733, 18.012], [9.866, 2.752, 24.261], [6.366, 2.751, 24.259], [1.179, 4.702, 16.514], [8.944, 6.814, 19.429], [8.115, 4.044, 24.635], [1.964, 7.474, 15.338], [2.864, 4.009, 22.678], [4.765, 5.266, 20.993], [3.089, 0.641, 19.013], [4.614, 0.169, 23.147], [1.111, 6.857, 24.683], [6.366, 1.286, 22.865], [4.912, 3.562, 14.693], [3.002, 4.667, 20.169], [8.116, 1.602, 24.681], [9.825, 5.256, 16.76], [3.092, 3.944, 15.174], [6.076, 0.862, 18.901], [9.809, 4.933, 18.939], [1.114, 9.297, 24.619], [4.47, 2.237, 18.057], [8.116, 0.172, 23.148], [9.963, 6.225, 15.051], [4.836, 8.218, 16.617], [6.55, 4.05, 20.545], [2.866, 2.751, 24.257], [1.622, 2.921, 16.099], [1.414, 9.458, 17.297], [3.948, 7.749, 13.409], [1.218, 0.003, 20.989], [8.141, 1.624, 17.708], [6.713, 4.831, 17.197], [1.949, 1.363, 12.608], [2.889, 8.514, 20.175], [8.253, 3.989, 16.663], [5.522, 5.131, 15.876], [2.901, 6.405, 19.182], [3.358, 3.934, 18.282], [5.471, 2.366, 16.352], [2.79, 1.635, 16.789], [3.352, 6.064, 16.813], [1.394, 5.322, 13.782], [10.166, 8.585, 15.719], [7.293, 0.682, 12.911], [0.784, 2.728, 14.456], [3.31, 9.431, 15.088]]}, "structure_after_r2SCAN": {"cell_angstrom": [10.5, 10.5, 30.0], "elements": "O O Si O Si O O O O O Si Si O O O O O O O Si O O Si O O O O O Si O O O O Si O Si O Si O O Si O O O Si O O O Si O Si Si Si Si Si O O O O O O O O O Si Si Si Si O Si O Si Hf O O O Hf Hf O O O O O O Hf Hf O O O O O O O O O O O O O O O Hf Hf O O Hf Hf O O Hf Hf O O O Hf O O Hf Hf Hf O Hf O O O O O Hf O O Hf Hf O Hf O O O O Hf Hf O O Hf Hf Ga O O O Ac Ga O Ac O O O O O O Ac Ac Ac O O Ac", "tags": "00010011011110000011101100110101000001010110010010111111110011111000000011221221212122212111122122222211211112222122112211212112221121111212111211111111111111111111", "positions_angstrom": [[3.497, 2.172, 6.412], [4.709, 10.22, 8.739], [0.591, 2.062, 8.774], [7.445, 2.56, 9.453], [2.102, 1.363, 6.422], [1.678, 7.81, 5.314], [0.846, 2.139, 10.358], [2.92, 3.508, 11.419], [9.574, 1.588, 8.43], [8.659, 0.496, 10.642], [6.874, 3.992, 9.876], [9.315, 5.268, 11.522], [5.542, 3.818, 10.771], [1.025, 2.388, 5.757], [9.637, 4.157, 6.505], [4.038, 8.484, 5.966], [7.383, 0.137, 8.381], [5.687, 0.768, 6.572], [4.742, 8.253, 10.807], [4.26, 4.473, 11.492], [10.169, 6.053, 10.364], [10.448, 8.305, 9.047], [4.616, 1.014, 9.708], [7.981, 4.679, 10.815], [1.365, 6.654, 7.695], [8.922, 6.267, 8.126], [8.171, 7.764, 10.278], [2.309, 7.784, 9.971], [2.509, 8.99, 6.072], [8.92, 9.12, 12.486], [2.26, 10.498, 5.547], [3.176, 1.078, 10.371], [4.19, 7.248, 8.343], [8.236, 1.189, 9.249], [9.948, 6.637, 5.779], [6.011, 10.142, 7.713], [7.526, 5.428, 6.085], [3.839, 7.249, 9.93], [5.747, 3.474, 6.487], [4.968, 9.927, 12.915], [4.978, 2.168, 7.026], [8.801, 6.502, 12.497], [10.262, 4.323, 12.341], [4.911, 2.234, 8.67], [9.001, 5.64, 6.634], [6.6, 7.903, 12.512], [5.216, 6.1, 6.447], [1.629, 1.094, 7.971], [0.758, 1.222, 13.707], [0.963, 3.523, 8.134], [5.039, 8.34, 12.404], [9.404, 7.114, 9.405], [5.748, 0.818, 12.545], [2.22, 2.056, 11.207], [8.088, 7.823, 11.914], [3.876, 5.796, 10.63], [4.542, 4.714, 13.049], [1.037, 10.422, 14.625], [6.573, 4.87, 8.54], [2.074, 9.091, 7.625], [7.122, 6.402, 18.054], [5.68, 0.97, 10.927], [9.838, 1.041, 12.962], [5.109, 1.96, 13.448], [8.696, 0.223, 12.218], [6.244, 4.941, 6.933], [4.938, 7.596, 6.975], [1.471, 7.997, 8.62], [6.199, 8.6, 7.247], [1.042, 6.544, 6.096], [1.518, 5.007, 5.812], [0.704, 3.779, 6.532], [6.416, 8.286, 17.731], [1.276, 2.676, 20.199], [6.31, 6.474, 22.927], [9.81, 3.951, 22.737], [6.226, 10.009, 20.407], [8.06, 5.359, 23.219], [8.055, 9.238, 24.673], [8.205, 2.89, 20.35], [6.31, 3.95, 22.735], [7.894, 8.579, 19.646], [2.809, 6.473, 22.928], [4.247, 2.73, 20.412], [4.559, 5.36, 23.219], [1.058, 0.111, 23.205], [8.062, 6.799, 24.739], [10.44, 7.845, 20.185], [9.808, 1.23, 22.919], [4.406, 0.031, 21.17], [9.911, 0.255, 18.899], [8.037, 0.12, 21.15], [7.951, 5.452, 20.954], [4.557, 9.239, 24.677], [4.559, 6.798, 24.742], [1.075, 5.107, 21.12], [6.306, 9.202, 22.723], [4.557, 3.985, 24.688], [9.809, 6.476, 22.917], [4.557, 1.543, 24.734], [9.81, 9.205, 22.721], [6.31, 7.948, 24.31], [2.797, 1.473, 20.802], [5.246, 8.607, 19.395], [2.809, 9.2, 22.723], [9.7, 9.655, 20.513], [10.064, 3.747, 20.579], [9.686, 7.024, 17.615], [7.669, 9.547, 16.874], [1.058, 5.359, 23.218], [9.81, 7.947, 24.304], [1.06, 3.985, 24.69], [1.058, 1.542, 24.736], [0.108, 1.987, 17.027], [2.809, 7.948, 24.31], [2.808, 1.226, 22.918], [6.047, 3.746, 18.66], [1.233, 0.648, 17.992], [9.809, 2.692, 24.317], [6.309, 2.692, 24.315], [1.124, 4.61, 16.539], [8.915, 6.776, 19.453], [8.058, 3.985, 24.691], [1.893, 7.379, 15.282], [2.807, 3.949, 22.734], [4.704, 5.204, 21.076], [3.019, 0.592, 19.066], [4.557, 0.11, 23.203], [1.054, 6.798, 24.739], [6.308, 1.226, 22.921], [4.904, 3.537, 14.712], [2.952, 4.613, 20.22], [8.058, 1.543, 24.738], [9.774, 5.161, 16.816], [3.084, 3.858, 15.203], [6.015, 0.855, 18.954], [9.752, 4.865, 18.995], [1.058, 9.238, 24.676], [4.432, 2.196, 18.101], [8.059, 0.113, 23.204], [9.859, 6.1, 15.104], [4.782, 8.13, 16.666], [6.519, 4.012, 20.592], [2.809, 2.692, 24.313], [1.607, 2.851, 16.106], [1.442, 9.372, 17.314], [3.978, 7.681, 13.372], [1.143, -0.038, 21.066], [8.072, 1.495, 17.615], [6.672, 4.762, 17.234], [1.953, 1.294, 12.595], [2.804, 8.496, 20.174], [8.201, 3.904, 16.708], [5.498, 5.086, 15.905], [2.869, 6.347, 19.259], [3.297, 3.87, 18.341], [5.466, 2.343, 16.411], [2.78, 1.582, 16.822], [3.302, 5.992, 16.857], [1.318, 5.24, 13.813], [10.16, 8.467, 15.72], [7.31, 0.656, 12.921], [0.796, 2.656, 14.451], [3.303, 9.343, 15.041]]}, "run_times": ["melt and quench of 2 cells with the learned potential PET-MAD, 64 runs (164 atoms): 3,773 to 7,438 s each on 4 vCPUs (AMD EPYC).", "r²SCAN relaxation, 128 runs (164 atoms): 340 to 8,489 s each on 16 vCPUs (AMD EPYC, Intel Xeon).", "HSE06 single point, 4 runs (164 atoms): 819 to 1,460 s each on 16 vCPUs (AMD EPYC)."]}